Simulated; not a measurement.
{"formula": "Al2Te3", "space_group": "Cc", "property": "Bader charges", "method": {"name": "r²SCAN+rVV10, with Bader's analysis of the density", "program": "our DFT code", "known_error": "In our tests on over 100 crystals, our DFT code's and VASP's mean charges of an element differed by 0.01 e in the median, and by about 0.3 e at most, in perchlorates, where our DFT code's match a calculation with all the electrons."}, "notes": ["Sites are numbered by element in the order of the structure's list, and are given only where an element's atoms differ by 0.05 e or more.", "A Bader charge is not an oxidation state: in a salt it's usually smaller, and in an alloy it also counts how the atoms share the space.", "Our own script averages the atoms' charges, and gives any maximum of the density on a bond between two like atoms of a non-metal or metalloid to those atoms.", "The values leave out spin–orbit coupling.", "The remaining notes are on the crystal's structure and ground state.", "The gap in r²SCAN+rVV10 is typically 20 to 30% too narrow, by our tests.", "With spin–orbit coupling a gap in r²SCAN+rVV10 is usually too narrow, so it needn't be nearer the real one than the gap without."], "structure": {"cell": {"a": 7.265, "b": 12.728, "c": 7.241, "beta": 108.63}, "sites": [["Al", "4a", 0, 0.0856, 0], ["Al", "4a", 0.0299, 0.2511, 0.5024], ["Te", "4a", 0.1306, 0.4175, 0.3615], ["Te", "4a", 0.1416, 0.2595, 0.89], ["Te", "4a", 0.1654, 0.0783, 0.3856]], "relaxed_in": "r²SCAN+rVV10", "starting_structure": "a calculated one from the Alexandria database"}, "values": {"mean_charges_e": {"Al": 1.97, "Te": -1.31}, "charges_of_unlike_sites_e": {"Te1": -1.27, "Te2": -1.34, "Te3": -1.34}, "mean_basin_volumes_Å3": {"Al": 8.7, "Te": 47.1}}, "ground_state": {"method": "r²SCAN+rVV10", "program": "our DFT code", "energy_above_hull_meV_per_atom": 0, "magnetic_order": "none"}, "run_times": {"this_property": ["Our DFT code, r²SCAN+rVV10 single point with Bader charges (10 atoms, 5×5×5 k-mesh): 14 s on 16 vCPUs (AMD EPYC)."]}}